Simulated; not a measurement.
{"formula": "CsAgUS3", "space_group": "Cmcm", "property": "a calculation that gave no result", "of": {"calculation": "small strains"}, "method": {"name": "small strains, for the crystal as relaxed in r²SCAN+rVV10", "program": "The DFT code for the ground state"}, "notes": ["The remaining notes are on the crystal's structure and ground state.", "A partly filled 5f shell has several states in r²SCAN, and a calculation can end in one that is up to 0.1 eV per atom above the lowest, with another gap and another ranking of the magnetic orders.", "The ground state's moments on uranium are the spins alone, without the orbital moments that spin–orbit coupling brings. The real moments on uranium, and their order, may be quite different, or they may vanish.", "r²SCAN puts the filled 5f levels of uranium too high and the empty ones too low, so the real gap may be much wider than r²SCAN's.", "The ground state's two gaps alone don't show whether spin–orbit coupling has inverted the bands.", "With spin–orbit coupling a gap in r²SCAN+rVV10 is usually too narrow, unless the bands are inverted, so it needn't be nearer the real one than the gap without.", "r²SCAN+rVV10 can choose the wrong magnetic order, or give one to a crystal that really has none."], "caution": "The crystal's structure or ground state is in some doubt; see the notes after the results.", "structure": {"cell": {"a": 4.098, "b": 15.137, "c": 10.534}, "sites": [["Cs", "4c", 0, 0.2593, 0.25], ["Ag", "4c", 0, 0.5461, 0.25], ["U", "4a", 0, 0, 0], ["S", "4c", 0, 0.9464, 0.25], ["S", "8f", 0, 0.3816, 0.5393]], "relaxed_in": "r²SCAN+rVV10", "starting_structure": "a measured one from the Crystallography Open Database"}, "ground_state": {"method": "r²SCAN+rVV10", "program": "dft", "energy_above_hull_meV_per_atom": 0, "magnetic_order": "ferromagnetic", "kind_of_order_is_decided_in_this_method": false}, "notes_on_the_results": {"notes": ["A strained cell's electrons did not reach self-consistency.", "The remaining notes are on the crystal's structure and ground state.", "The magnetic order is undecided, since the lowest states are too close to rank with confidence."]}, "run_times": {"this_calculation": ["r²SCAN+rVV10 relaxation in a fixed cell for the elastic constants, with its SCF unconverged, 13 runs (12 atoms, 1,350 k-points, spin-polarised): from 13 min to 54 min (1 step) on 16 vCPUs (AMD EPYC), summing to 5.3 h.", "r²SCAN+rVV10 relaxation in a fixed cell for the elastic constants, 2 runs (12 atoms, 1,350 k-points, spin-polarised): 20 min (6 steps) and 64 min (7 steps) on 16 vCPUs (AMD EPYC).", "Together these used 108 vCPU-hours."]}}